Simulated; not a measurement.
{"formula": "Pd4Au3Ga2", "space_group": "C2/m", "property": "optical response and colour of a metal", "method": {"name": "r²SCAN", "program": "dft", "known_error": "In our tests on 21 metals, its reflectance near 633 nm missed the measured one by 4 percentage points in the median, but by 19 to 28 in copper, TiN and AuAl₂, and in an earlier test by 38 in VN."}, "notes": ["The spectrum is that of independent particles, without local fields or spin–orbit coupling. The free electrons' damping isn't calculated, but taken as 0.1 eV. The transitions between bands are smeared by 0.1 eV, and their lifetimes, which would smooth peaks and dips, are left out.", "A reflectance is a flat surface's at normal incidence, and the colour is that of its mirror reflection in daylight. They and ε are means over polarisations. The film is free-standing and has that mean ε, and the sunlight is AM1.5G. The sphere is far smaller than the wavelength, and a value for a range is a mean over photon energy.", "r²SCAN puts the filled d bands of Au too high, so any transitions from them begin too low, in a true metal by some tenths of an eV.", "The lowest plasmon is taken as the first energy at which ε₁ rises through zero with an ε₂ under 2, or under 5 if that zero is sharp."], "structure": {"cell": {"a": 8.57, "b": 3.881, "c": 8.678, "beta": 99.15}, "sites": [["Pd", "4i", 0.0181, 0, 0.3151], ["Pd", "4i", 0.3175, 0, 0.1198], ["Au", "2a", 0, 0, 0], ["Au", "4i", 0.3427, 0, 0.4469], ["Ga", "4i", 0.33, 0, 0.7834]], "relaxed_in": "r²SCAN", "starting_structure": "a calculated one from the Alexandria database"}, "values": {"unscreened_plasma_energy_of_free_electrons_eV": 5.96, "least_unscreened_plasma_energy_over_polarisations_eV": 4.19, "polarisation_of_plasmon_and_onset": "in the direction in which the crystal conducts best", "lowest_plasmon_eV": null, "interband_onset_eV": null, "reflectance_percent": {"450 nm": 46, "550 nm": 55, "633 nm": 62, "650 nm": 64}, "permittivity_at_633_nm": {"ε1": -8.2, "ε2": 13}, "interband_ε2": {"0.5 eV": 64, "0.75 eV": 46, "1 eV": 24, "1.25 eV": 17, "1.5 eV": 20, "2 eV": 12, "3 eV": 9.2, "5 eV": 6.2}, "plasmonic_quality_−ε1/ε2_at_633_nm": 0.65, "colour_CIELAB": {"L*": 79, "a*": 3, "b*": 9, "C*": 9}, "sunlight_absorbed_by_an_opaque_piece_percent": 34, "daylight_through_a_10_nm_film_percent": 35, "width_of_hyperbolic_range_eV": 0.0, "absorption_of_a_small_sphere_in_water_um2_per_um3": {"400 to 700 nm": 24, "700 to 1350 nm": 4.7}, "mean_interband_ε2_from_800_to_2500_nm": 31}, "ground_state": {"method": "r²SCAN", "program": "dft", "energy_above_hull_meV_per_atom": 79, "magnetic_order": "none"}, "notes_on_the_results": {"notes": ["The free electrons' plasma energy is 5.96 eV (7.1 at 5° from a, 6.2 along b and 4.2 nearly perpendicular to the ab plane). The plasmon is given for light polarised in the direction in which the crystal conducts best. That polarisation's ε₁ first rises through zero at 4.92 eV, but with an ε₂ of 5.8 that is too damped to count as a plasmon. That polarisation has no plasmon up to 24 eV.", "For light polarised in the direction in which the crystal conducts best, the ε₂ of the transitions between bands is already over 1 at 0.3 eV, the lowest energy that is looked at, so no onset is given.", "The absorption of a small sphere of it in water has no strong, clear peak between 0.5 and 5 eV, but rises to 64 μm² per μm³ by 5 eV. The sphere's plasmon needs ε₁ near −3.5 and a small ε₂.", "From 3.00 eV to 4.98 eV, ε₁ is negative for one polarisation and positive for another, and that is the widest of several such stretches. But to count as hyperbolic it has to be larger in size than ε₂ in both, and no such range is 0.05 eV wide. Within that stretch it comes nearest at 4.00 eV, where ε is −1.5 + 7.0i at 30° from a and 0.72 + 7.9i at 39° from c."]}, "run_times": {"this_property": ["r²SCAN single point with independent-particle optics (9 atoms, 450 k-points, 225-point k-mesh for the optics, 144 bands, k·p interpolation between the k-points): 5.5 min on 4 vCPUs (Intel Xeon)."]}}